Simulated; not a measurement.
{"series": "Core levels after adsorption of the hydrogen halides on bare Rh(111)", "what_changes": "the halogen", "about": "These values are gathered from the members' own records, and the series may have further members that aren't given here. A pair of members is compared in the methods that have both. The methods disagree on it if two put it in opposite orders, each by more than any stated margin, and it's otherwise too close to tell if one is within that margin. Signs are counted likewise. A percentage is null where the mean size is within the margin. Agreement between methods doesn't show that they're right.", "quantities": [{"quantity": "shift of the named atom's line from the free molecule's, in eV", "methods_and_checks": ["Plane-wave PAW DFT in VASP 6.6.1, as the difference of total energies with and without a core hole, corrected on a surface for the hole's periodic images. Each functional takes the same structure, which r²SCAN+rVV10 in our DFT code relaxed, mostly from a learned potential's proposal. Each element's binding energies are tied to one measured line, so the functionals' agreement on their size shows little, and it's their changes between members that test them. The runs have a frozen core, and on our test molecules r²SCAN's 2p shifts of Al, Si, P and S were on average 6 to 7% larger than all-electron PySCF's, by up to 0.6 eV, and some metals' were off by as large a share or more. A small shift whose initial- and final-state parts nearly cancel can be off by a larger one. A member with unlike atoms of an element gives the sort that its note names. Unless the quantity names an element, that atom can be of another element from one member to the next, as the one that binds comes first. Outside metals each face has its own zero, its vacuum level, so a change of binding energy between faces includes that of their potentials, and spectra wouldn't show it as it stands. Members can differ in their site and coverage, and their own records have the known errors."], "members": [{"member": "HCl", "note": "2p3/2 of Cl in HCl, bonded to H, and to Rh of the surface; counted from free HCl's Cl bonded to H", "r²SCAN": -1.87, "RPBE": -2.1, "PBEsol": -1.87}, {"member": "HBr", "note": "3d5/2 of Br in HBr, bonded to H, and to Rh of the surface; counted from free HBr's Br bonded to H", "r²SCAN": -1.67, "RPBE": -1.87, "PBEsol": -1.64}, {"member": "HI", "note": "3d5/2 of I in HI, bonded to H, and to 3 Rh of the surface; counted from free HI's I bonded to H; its sort is unchecked against measurements", "r²SCAN": -1.59, "RPBE": -1.81, "PBEsol": -1.52}], "agreement": {"margin": 0.1, "all methods": {"on_each_member's_sign": {"agree": 3, "disagree": 0}, "on_each_pair's_order": {"agree": 2, "disagree": 0, "too_close_to_tell": 1}}, "RPBE against r²SCAN": {"on_each_member's_sign": {"agree": 3, "disagree": 0}, "on_each_pair's_order": {"agree": 2, "disagree": 0, "too_close_to_tell": 1}, "mean_difference": -0.217, "mean_absolute_difference_as_percent_of_the_mean_size": 12.7, "mean_absolute_difference_in_changes_between_members_as_percent_of_their_mean_size": 10.7}, "PBEsol against r²SCAN": {"on_each_member's_sign": {"agree": 3, "disagree": 0}, "on_each_pair's_order": {"agree": 2, "disagree": 0, "too_close_to_tell": 1}, "mean_difference": 0.0333, "mean_absolute_difference_as_percent_of_the_mean_size": 1.9, "mean_absolute_difference_in_changes_between_members_as_percent_of_their_mean_size": 25.0}}}, {"quantity": "shift from the substrate's own line, of a surface atom that the species has changed, in eV", "methods_and_checks": ["Plane-wave PAW DFT in VASP 6.6.1, as the difference of total energies with and without a core hole, corrected on a surface for the hole's periodic images. Each functional takes the same structure, which r²SCAN+rVV10 in our DFT code relaxed, mostly from a learned potential's proposal. Each element's binding energies are tied to one measured line, so the functionals' agreement on their size shows little, and it's their changes between members that test them. The runs have a frozen core, and on our test molecules r²SCAN's 2p shifts of Al, Si, P and S were on average 6 to 7% larger than all-electron PySCF's, by up to 0.6 eV, and some metals' were off by as large a share or more. A small shift whose initial- and final-state parts nearly cancel can be off by a larger one. A member with unlike atoms of an element gives the sort that its note names. Unless the quantity names an element, that atom can be of another element from one member to the next, as the one that binds comes first. Outside metals each face has its own zero, its vacuum level, so a change of binding energy between faces includes that of their potentials, and spectra wouldn't show it as it stands. Members can differ in their site and coverage, and their own records have the known errors."], "members": [{"member": "HCl", "note": "3d5/2 of surface Rh bonded to 9 Rh, and to Cl of the species", "r²SCAN": -0.31, "RPBE": -0.33, "PBEsol": -0.31}, {"member": "HBr", "note": "3d5/2 of surface Rh bonded to 9 Rh, and to Br of the species", "r²SCAN": -0.28, "RPBE": -0.3, "PBEsol": -0.29}, {"member": "HI", "note": "3d5/2 of surface Rh bonded to 9 Rh, and to I of the species; its sort is unchecked against measurements", "r²SCAN": -0.34, "RPBE": -0.35, "PBEsol": -0.35}], "agreement": {"margin": 0.1, "all methods": {"on_each_member's_sign": {"agree": 3, "disagree": 0}, "on_each_pair's_order": {"agree": 0, "disagree": 0, "too_close_to_tell": 3}}, "RPBE against r²SCAN": {"on_each_member's_sign": {"agree": 3, "disagree": 0}, "on_each_pair's_order": {"agree": 0, "disagree": 0, "too_close_to_tell": 3}, "mean_difference": -0.0167, "mean_absolute_difference_as_percent_of_the_mean_size": 5.4, "mean_absolute_difference_in_changes_between_members_as_percent_of_their_mean_size": null}, "PBEsol against r²SCAN": {"on_each_member's_sign": {"agree": 3, "disagree": 0}, "on_each_pair's_order": {"agree": 0, "disagree": 0, "too_close_to_tell": 3}, "mean_difference": -0.00667, "mean_absolute_difference_as_percent_of_the_mean_size": 2.2, "mean_absolute_difference_in_changes_between_members_as_percent_of_their_mean_size": null}}}]}